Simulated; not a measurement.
{"formula": "AgBi2RhO6", "space_group": "R3", "property": "spin–orbit splittings at the band edges", "method": {"name": "r²SCAN with spin–orbit coupling", "program": "dft", "known_error": "In our tests on 11 semiconductors with no atom heavier than tellurium, r²SCAN's split-off energies were typically 5% under the measured ones (in Carrier and Wei, arXiv:cond-mat/0403409), while its gaps are usually too narrow, and its spin splittings have had only one test against measurement (Sakano et al., arXiv:1205.3005)."}, "notes": ["The bands, and so the gap, were made self-consistent with spin–orbit coupling, with no atom moved.", "Coordinates of k are in the reciprocal axes of the conventional cell.", "The remaining notes are on the crystal's structure and ground state.", "r²SCAN puts Cu's and Ag's filled d levels too high, so such a compound's gap is typically 0.8 to 1.5 eV too narrow, and can close."], "caution": "Some of these results are doubtful; see the notes after them.", "structure": {"cell": {"a": 5.596, "c": 15.588}, "sites": [["Ag", "3a", 0, 0, 0], ["Bi", "3a", 0, 0, 0.2132], ["Bi", "3a", 0, 0, 0.7342], ["Rh", "3a", 0, 0, 0.5323], ["O", "9b", 0.0389, 0.3452, 0.1304], ["O", "9b", 0.0615, 0.6874, 0.2769]], "relaxed_in": "r²SCAN", "starting_structure": "a calculated one from the Alexandria database"}, "values": {"r²SCAN_gap_without_the_coupling_eV": 0.29, "r²SCAN_gap_with_the_coupling_eV": 0.24, "valence_top_at": "near k = (0.47, −0.06, 0.82)", "conduction_bottom_at": "near k = (0.53, −0.07, 0.48)", "valence_spin_splitting_meV": 81, "valence_spin_splitting_coefficient_α_eV_Å": 0.45, "conduction_spin_splitting_meV": 61, "conduction_spin_splitting_coefficient_α_eV_Å": 0.44}, "ground_state": {"method": "r²SCAN", "program": "dft", "energy_above_hull_meV_per_atom": 61, "magnetic_order": "none"}, "notes_on_the_results": {"notes": ["r²SCAN's gap with the coupling, 0.24 eV, is well under HSE06's with spin–orbit coupling, 0.86, which can make the spin splittings many times too large.", "Without the coupling, neither edge is a threefold level that lies clear of the other bands, so no split-off energy is given.", "Spins at the valence edge: the band's two branches lie 81 meV apart. The edge lies 0.160 Å⁻¹ from the zone-boundary point k = (0.5, 0, 0.5), where time reversal makes them meet, and 28 meV higher than the band there. Near that point they part by 2αk, with a linear coefficient α of 0.45 eV Å roughly along [1 1 0], 0.16 roughly along [3 −3 2], and next to nothing at right angles to both. The edge's offset is partly in a direction with less splitting, and parts the levels only as 0.108 Å⁻¹ would at the largest α. The spins mix Rashba's pattern with a radial one. Their component along any one axis makes up at most 90% of their squared length, with each direction of k weighted by its splitting squared. The points that are equivalent to it, or nearly, have other axes, and over them all the share is 58%. Rashba's pattern makes up 46% of the spins' squared length, with the same weights.", "Spins at the conduction edge: the band's two branches lie 61 meV apart. The edge lies 0.077 Å⁻¹ from the zone-boundary point k = (0.5, 0, 0.5), where time reversal makes them meet, and 19 meV lower than the band there. Near that point they part by 2αk, with a linear coefficient α of 0.44 eV Å roughly along [1 3 0], 0.18 roughly along [3 0 1], and next to nothing at right angles to both. The spins mix Rashba's pattern with a radial one. Their component along any one axis makes up at most 87% of their squared length, with each direction of k weighted by its splitting squared. The points that are equivalent to it, or nearly, have other axes, and over them all the share is 69%. Rashba's pattern makes up 47% of the spins' squared length, with the same weights."]}, "run_times": {"this_property": ["r²SCAN+SOC single point with band energies (10 atoms, 100 k-points, with a search for the band edges over many further k-points): 20 s on 16 vCPUs (AMD EPYC)."]}}